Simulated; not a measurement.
{"kind": "a ferroelectric domain wall's energy and its barrier to moving", "material": "Hf₀.₅Zr₀.₅O₂ (ordered, in planes that alternate along c)", "phase": "the polar orthorhombic phase (Pca2₁), with its long axis a, its polar and spacer layers of oxygen stacked along b, and its polar axis c. Its non-polar parent is taken as the cubic fluorite", "condition": "on its own relaxed lattice", "wall": "180° wall on (110), a twin that exchanges a and b, by the operation (b,a,−c)", "domains": "B is A under the operation (b,a,−c) about a cation's site of the cubic fluorite. The tetragonal pattern is the oxygen columns' alternating shift along a.", "route": "As the wall moves, each oxygen stays within its own tetrahedron of cations.", "method": "Plane-wave PAW DFT at 0 K, with no applied field and no zero-point energy, in our DFT code, whose builds are named with the runs below. The main method is r²SCAN+rVV10, on whose forces the structures were relaxed. The periodic cell has 180 sites and two walls, and is 55 Å long. Its first two vectors are the single domain's, and its third was free. The two domains were joined at a plane and relaxed, from 1 start. The learned potential PET-MAD then relaxed 15 shaken or shifted copies of one wall, and DFT tried 2 of the other forms that it found. The step is a climbing elastic band of 9 images, on which one wall moves by 3.64 Å to its next like place, everywhere at once. PET-MAD relaxed 6 starting paths, and DFT 2 of them, with steps that the potential proposed. For those starts and steps, a rough term for long-range electric fields was added to the potential. All that was done again in r²SCAN and PBEsol, each from its own relaxed crystal. The values in LDA and HSE06 are single points on the main method's structures, stretched to each one's own lattice, which tend to agree better than separate relaxations would. Our DFT code's energies are on a 4×3×1 k-mesh through Γ, where the relaxations had it shifted, at a cutoff of 540 eV (510 in HSE06). Its search for lower electronic states was on for each of those points, which were closed shells, without spin. A real wall moves far more easily, by small nuclei and with the help of heat.", "numerical_checks": "In a few early wurtzites and PbTiO₃, VASP's wall energies and barriers on the same structures lay within 3% of these. In 19 walls a search three times as wide changed no energy by over 0.1%, and lowered no barrier by over 3.4 mJ/m² (7%). In short cells of 17 wurtzites and PbTiO₃ the RPA's wall energies lay 3 to 14% over r²SCAN's, and its barriers within 9%. In AgI, CuI and CuBr its energies were 25 to 290% higher, and its barriers up to 41%. In nine fluorites its energies lay within 3%, but for the Pbca wall's, which were about 10 mJ/m² (35 to 71%) lower, and its barriers were up to 54% higher. In longer cells GaN's values moved by under 1%, and the energy and barrier of PbTiO₃'s 90° wall by 1.5 and 11%.", "series": ["Domain walls in Hf₀.₅Zr₀.₅O₂ (ordered, in planes that alternate along c), on its own relaxed lattice, changing the wall", "The 180° wall on (110), a twin that exchanges a and b, by the operation (b,a,−c), moving so that each oxygen stays within its own tetrahedron of cations, in crystals of the fluorite family on their own lattices, changing the crystal"], "lab_check": "No measured wall energy, barrier or binding energy was found for HfO₂ or ZrO₂, so these values are unchecked. Of the first twelve 180° walls calculated in Hf₀.₅Zr₀.₅O₂, the main method's lowest is the one that is locally Pbca, which is the one that has been imaged (PMC8814215). That is a weak test, since earlier calculations agree. A preprint's line scans find more La at two of HfO₂'s walls than in the domains (arXiv:2603.15041), and our mark, set beforehand, was that La paired with a vacancy binds by over 0.05 eV at more than half of the walls. It does so at four of the six that were calculated, one of them by only 0.07 eV, and the other two give no binding, since the vacancy hops. That too is weak, as it tests only a sign, and our rule for telling a hop was settled after those runs.", "wall_energy_mJ_per_m2": {"r²SCAN+rVV10": 520.3, "r²SCAN": 494.8, "PBEsol": 484.4, "LDA": 521.0, "HSE06": 477.7}, "energy_of_the_higher_form_that_the_plain_join_relaxed_to_mJ_per_m2": {"r²SCAN+rVV10": 554.7, "LDA": 547.5, "HSE06": 514.4}, "barrier_to_one_step_mJ_per_m2": {"r²SCAN+rVV10": 106.7, "r²SCAN": 111.1, "PBEsol": 99.5, "LDA": 92.1, "HSE06": 95.5}, "agreement": "The methods agree on the sign of the wall's energy, and span 8% of the largest value. The methods agree on the sign of the barrier, and span 17% of the largest value.", "frame": "The wall lies in the xy plane, with the domain A above it and B below, and a step moves it upwards, so that B grows. From the non-polar parent, A's cations are shifted against its anions towards +x, and B's towards −x, and at a 90° wall both towards +z as well. A row is a line of atoms along x.", "in_r²SCAN+rVV10": {"single_domain": {"lattice_Å": {"a": 5.251, "b": 5.039, "c": 5.063}, "change_of_polarisation_as_the_wall_passes_by_Berry_phases_µC_per_cm2": 107.8}, "expansion_across_the_wall_pm": 5, "offset_of_A's_cation_lattice_from_B's_along_x_and_y_pm": [-14, 15], "rows_across_the_wall": {"columns": "element, height above the wall (Å), shift along x (Å) from the middle of its four cations in the cubic parent", "rows": ["O -7.4 0.004", "O -7.4 0.569", "O -5.6 0.006", "O -5.6 0.561", "O -3.8 0.022", "O -3.8 0.535", "O -2.0 0.008", "O -2.0 0.477", "O -0.1 0.004", "O -0.1 0.476", "O 1.7 -0.561", "O 1.7 -0.014", "O 3.5 0.020", "O 3.5 -0.514", "O 5.3 -0.508", "O 5.3 -0.013", "O 7.1 0.001", "O 7.1 -0.565", "O 9.0 -0.563", "O 9.0 -0.007"]}, "bonds_and_charges": {"about": "An ion's neighbours are the counter-ions within 1.27 times the mean of its three shortest bonds.", "in_a_domain": {"Hf": {"ions_by_number_of_neighbours": {"7": 2}, "shortest_mean_longest_bond_Å": [2.031, 2.144, 2.233], "least_and_most_Bader_charge": [2.73, 2.73]}, "O": {"least_and_most_Bader_charge": [-1.36, -1.34]}, "Zr": {"ions_by_number_of_neighbours": {"7": 2}, "shortest_mean_longest_bond_Å": [2.032, 2.159, 2.248], "least_and_most_Bader_charge": [2.69, 2.69]}}, "within_2.9_Å_of_the_wall": {"Hf": {"ions_by_number_of_neighbours": {"7": 4}, "shortest_mean_longest_bond_Å": [2.042, 2.138, 2.234], "least_and_most_Bader_charge": [2.73, 2.74]}, "O": {"least_and_most_Bader_charge": [-1.38, -1.32]}, "Zr": {"ions_by_number_of_neighbours": {"6": 1, "8": 1}, "shortest_mean_longest_bond_Å": [2.039, 2.177, 2.395], "least_and_most_Bader_charge": [2.68, 2.71]}}, "the_same_at_the_top_of_the_step": {"Zr": {"ions_by_number_of_neighbours": {"7": 3, "8": 1}, "shortest_mean_longest_bond_Å": [1.984, 2.184, 2.519], "least_and_most_Bader_charge": [2.68, 2.7]}, "O": {"least_and_most_Bader_charge": [-1.39, -1.32]}, "Hf": {"ions_by_number_of_neighbours": {"7": 1, "8": 1}, "shortest_mean_longest_bond_Å": [2.082, 2.184, 2.42], "least_and_most_Bader_charge": [2.74, 2.76]}}}, "step": {"wall's_area_in_the_cell_Å2": 36.8, "images'_energies_meV": [0, 12, 62, 172, 245, 132, 153, 173, 105, 23, 0], "share_of_the_step's_dipole_by_formal_charges": [0.0, 0.04, 0.08, 0.15, 0.24, 0.44, 0.65, 0.79, 0.91, 0.97, 1.0], "furthest_move": "O, by 1.35 Å", "order": "The cell's 2 moving rows go one after another.", "field_that_would_tilt_every_image_below_the_start_to_first_order_MV_per_cm": 13.0}}, "in_r²SCAN": {"lattice_Å": {"a": 5.266, "b": 5.051, "c": 5.078}, "change_of_polarisation_as_the_wall_passes_by_Berry_phases_µC_per_cm2": 103.7}, "in_PBEsol": {"lattice_Å": {"a": 5.242, "b": 5.034, "c": 5.056}, "change_of_polarisation_as_the_wall_passes_by_Berry_phases_µC_per_cm2": 108.8}, "band_edges": {"about": "On the k-mesh, with the potentials lined up in the middles of the domains.", "r²SCAN+rVV10": {"gap_of_a_single_domain_eV": 4.52, "gap_of_the_cell_with_walls_eV": 4.34, "shifts_of_its_valence_and_conduction_edges_eV": [0.16, -0.02]}, "HSE06": {"gap_of_a_single_domain_eV": 5.635, "gap_of_the_cell_with_walls_eV": 5.469, "shifts_of_its_valence_and_conduction_edges_eV": [0.16, 0.0]}}, "structure_in_r²SCAN+rVV10": {"about": "The atoms within 5.5 Å of the plane where the domains were joined, in Å.", "cell": [[5.063, 0.0, 0.0], [0.0, 7.278, 0.0], [-0.213, 3.942, 54.592]], "atoms": ["Hf 0.053 1.676 -4.389", "Hf 0.029 -2.125 -4.529", "O 1.322 3.349 -4.563", "O 3.848 3.453 -4.760", "O 1.792 0.549 -4.794", "O 4.334 -0.259 -3.971", "Zr 2.567 3.599 -2.752", "Zr 2.600 0.004 -2.880", "O 1.286 1.588 -2.528", "O 3.837 1.855 -2.680", "O 1.689 -1.782 -3.250", "O 4.288 -2.511 -2.692", "Hf -0.210 -1.951 -0.717", "Hf -0.055 1.899 -0.874", "O 0.623 -0.038 -0.477", "O 3.148 -0.812 -1.091", "O 1.165 3.677 -1.119", "O 3.675 3.599 -0.712", "Zr 2.387 -0.253 0.834", "Zr 2.373 3.474 0.832", "O 1.112 5.159 1.025", "O 3.682 5.358 1.109", "O 0.642 2.280 1.062", "O 3.167 1.466 0.211", "Hf -0.095 1.818 2.936", "Hf -0.105 5.603 2.785", "O 0.635 3.776 3.358", "O 3.188 2.896 2.578", "O 1.132 0.033 2.530", "O 3.684 0.169 2.688", "Zr 2.441 3.492 4.521", "Zr 2.435 -0.040 4.392", "O 1.165 1.647 4.641", "O 3.714 1.782 4.773", "O 0.602 6.143 4.721", "O 3.142 5.274 3.853"]}, "run_times": ["r²SCAN+rVV10 relaxation of the unit cell in our DFT code, with starts or steps proposed by the learned potential PET-MAD, and its Berry phases (12 atoms): 55 s on 8 vCPUs (AMD EPYC).", "r²SCAN+rVV10 relaxations and elastic bands of a clean wall in our DFT code, with starts or steps proposed by the learned potential PET-MAD and a rough term for long-range fields (180 atoms): 11,576 s on 16 vCPUs (AMD EPYC).", "r²SCAN+rVV10 single points in our DFT code, with a search for lower electronic states (180 atoms): 2,013 s on 16 vCPUs (AMD EPYC).", "LDA relaxation of the unit cell in our DFT code, with starts or steps proposed by the learned potential PET-MAD, and its Berry phases (12 atoms): 55 s on 8 vCPUs (AMD EPYC).", "LDA single points in our DFT code, with a search for lower electronic states (180 atoms): 653 s on 16 vCPUs (AMD EPYC).", "HSE06 relaxation of the unit cell in our DFT code, with starts or steps proposed by the learned potential PET-MAD (12 atoms): 60 s on 8 vCPUs (AMD EPYC).", "HSE06 single points in our DFT code, with a search for lower electronic states (180 atoms): 251 s on one H200.", "r²SCAN relaxation of the unit cell in our DFT code, with starts or steps proposed by the learned potential PET-MAD, and its Berry phases (12 atoms): 61 s on 8 vCPUs (AMD EPYC).", "r²SCAN relaxations and elastic bands of a clean wall in our DFT code, with starts or steps proposed by the learned potential PET-MAD and a rough term for long-range fields (180 atoms): 10,548 s on 16 vCPUs (AMD EPYC).", "r²SCAN single points in our DFT code, with a search for lower electronic states (180 atoms): 2,128 s on 16 vCPUs (AMD EPYC).", "PBEsol relaxation of the unit cell in our DFT code, with starts or steps proposed by the learned potential PET-MAD, and its Berry phases (12 atoms): 62 s on 8 vCPUs (AMD EPYC).", "PBEsol relaxations and elastic bands of a clean wall in our DFT code, with starts or steps proposed by the learned potential PET-MAD and a rough term for long-range fields (180 atoms): 7,284 s on 16 vCPUs (AMD EPYC).", "PBEsol single points in our DFT code, with a search for lower electronic states (180 atoms): 547 s on 16 vCPUs (AMD EPYC)."]}